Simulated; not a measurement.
{"formula": "TlNiNpS3", "space_group": "P2_1/m", "property": "magnetic ground state among collinear orders", "method": {"name": "r²SCAN", "program": "dft", "known_error": "On compounds of Ce, Yb and the actinides in our tests, it told rightly whether a magnet has a net moment or is an antiferromagnet in 29 of 41, and gave moments to 30 of 43 that have no magnetic order."}, "notes": ["The moments are spins alone, and a site's is that within a sphere whose radius is about 0.4 of its atom's shortest bond.", "A label such as S1 counts that element's sites, in the structure's order.", "The values with spin–orbit coupling rest on a further run, with no atom moved and the spins started along c. All the others leave it out. A small change in an actinide's spin doesn't show that the coupling matters little.", "A partly filled 5f shell has several states in r²SCAN, and a calculation can end in one that is up to 0.1 eV per atom above the lowest, with another gap and another ranking of the magnetic orders.", "The moments on neptunium are the spins alone, without the orbital moment, which opposes the spin and is usually as large or larger. The real moments on neptunium, and their order, may be quite different, or they may vanish.", "Plain r²SCAN's moments in the antiferromagnetic metals that we tested were about right where the measured ones are large, but 1 to 2 μB too high where those are about 2 μB or less. Plain r²SCAN also gives moments, small or large, to many metals that have no magnetic order.", "r²SCAN puts the filled 5f levels of neptunium too high and the empty ones too low, which can close a gap.", "Without a U, r²SCAN can turn an insulating sulfide or selenide with moments into a metal, as r²SCAN did GaV₄S₈ in our tests, though most such metals had no gap in HSE06 either."], "caution": "Some of these results are doubtful; see the notes after them.", "values": {"magnetic_order": "antiferromagnetic", "kind_of_order_is_decided_in_this_method": false, "net_moment_μB_per_formula_unit": 0.0, "site_moments_μB": {"Ni": [1.04, -1.04], "Np": [3.19, -3.19], "S1": [0.08, -0.08], "S2": [0.07, -0.07], "S3": [0.18, -0.18]}, "with_spin_orbit": {"sizes_of_spin_moments_μB": {"Ni": 1.01, "Np": 3.0, "S": {"from": 0.06, "to": 0.17}}}, "without_it_on_the_same_k_points": {"sizes_of_spin_moments_μB": {"Ni": 1.04, "Np": 3.19, "S": {"from": 0.07, "to": 0.18}}}, "list_of_orders": [{"order": "the ground state's order (spins opposed in none of the Ni–Ni pairs at 2.68 Å, all of the Ni–Np pairs at 3.30 Å, none of the Np–Np pairs at 4.11 Å and none of the Ni–Np pairs at 7.06 Å)", "energy_meV_per_magnetic_atom": -0.3}, {"order": "Ni opposed to Np (spins opposed in none of the Ni–Ni pairs at 2.68 Å, all of the Ni–Np pairs at 3.30 Å, none of the Np–Np pairs at 4.11 Å and all of the Ni–Np pairs at 7.06 Å)", "energy_meV_per_magnetic_atom": 0}, {"order": "spins opposed in none of the Ni–Ni pairs at 2.68 Å, all of the Ni–Np pairs at 3.30 Å, all of the Np–Np pairs at 4.11 Å and all of the Ni–Np pairs at 7.06 Å", "energy_meV_per_magnetic_atom": 13.0}, {"order": "spins opposed in all of the Ni–Ni pairs at 2.68 Å, all of the Ni–Np pairs at 3.30 Å, none of the Np–Np pairs at 4.11 Å and none of the Ni–Np pairs at 7.06 Å (0.6 μB on Ni)", "energy_meV_per_magnetic_atom": 43}]}, "structure": {"cell": {"a": 8.848, "b": 3.98, "c": 8.956, "beta": 106.46}, "sites": [["Tl", "2e", 0.1891, 0.25, 0.2259], ["Ni", "2e", 0.0794, 0.25, 0.5885], ["Np", "2e", 0.6741, 0.25, 0.163], ["S", "2e", 0.1216, 0.25, 0.8524], ["S", "2e", 0.5472, 0.25, 0.8441], ["S", "2e", 0.8176, 0.25, 0.4677]], "relaxed_in": "r²SCAN", "starting_structure": "a calculated one from the Alexandria database"}, "ground_state": {"method": "r²SCAN", "program": "dft", "energy_above_hull_meV_per_atom": 31}, "notes_on_the_results": {"notes": ["By their coarse meshes of k-points, the list's energies can be several meV off.", "The magnetic order is undecided, since the lowest states are too close to rank with confidence. One of them has a net moment of 2.0 μB per formula unit, and the values are for another. Spins are parallel out to 2.68 Å, and opposed in all of the Ni–Np pairs at 3.30 Å and in none of the Ni–Ni pairs at 3.98 Å.", "This is the lowest state found from 25 collinear starts. The list's distances and energies, per Ni or Np atom, are from rougher runs with fewer k-points, on the structure relaxed from parallel spins. With the two compared states relaxed and with the full k-points, this state lies 0.5 meV per Ni or Np atom below the state that parallel spins led to. Some spins of a parallel start turned over by themselves, so there is no relaxed parallel state to compare with. The list leaves out further states, from +37 up.", "Spin–orbit coupling takes the ground state's density of states at the Fermi level from 0.20 to 0.26 per eV per atom."]}}